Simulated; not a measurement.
{"formula": "LiCl", "space_group": "Fm-3m", "property": "the optical frequencies, with the atoms that move in each", "method": {"name": "lattice dynamics at Γ, starting from the crystal as relaxed in r²SCAN+rVV10", "program": "our DFT code", "run_in": "r²SCAN+rVV10", "as_run": ["Our DFT code calculated the vibrations at Γ from displacements in r²SCAN+rVV10, for the relaxed crystal."], "in_general": "The harmonic frequencies at the zone centre of the primitive cell are calculated in the ground state's own method and magnetic order, for a metal or an insulator. They leave out the longitudinal shift, anharmonicity and the rest of the zone, so they can't show that a crystal is stable. Against 15 or more crystals' measurements, r²SCAN's and HSE06's highest frequency was typically 2 or 3% off, more if soft. Our DFT code gives the force constants, or VASP the forces on displaced atoms, from which our own scripts take them. The scripts impose the crystal's symmetry and the acoustic sum rule, and find the modes."}, "notes": ["Our DFT code calculated the vibrations at Γ from displacements in r²SCAN+rVV10, for the relaxed crystal."], "structure": {"cell": {"a": 5.08}, "sites": [["Li", "4a", 0, 0, 0], ["Cl", "4b", 0.5, 0.5, 0.5]], "relaxed_in": "r²SCAN+rVV10", "starting_structure": "a measured one from the Crystallography Open Database"}, "values": {"lowest_optical_vibration_at_Γ_in_cm⁻¹": 208, "highest_vibration_at_Γ_without_the_longitudinal_shift_in_cm⁻¹": 208}, "notes_on_the_results": {"notes": ["Optical vibrations at Γ in cm⁻¹: 208 (×3). Its kinetic energy is 84% Li and 16% Cl. In a polar crystal these are the transverse frequencies.", "Each element's frequency in cm⁻¹, if one of its atoms moved in every primitive cell, all in step, with the other atoms held, as a root mean square over sites and directions: Li 191 and Cl 84. That leaves out the forces between an atom and its own copies, the nearest 3.6 Å away, so an atom that moved alone could be far faster. The root mean square of all the frequencies at Γ, with the three acoustic ones as zero, is 147 cm⁻¹."]}, "run_times": {"this_calculation": ["Our DFT code, r²SCAN+rVV10 finite-difference Γ-point phonons with their ground state (2 atoms, 7×7×7 k-mesh): 16 s on 4 vCPUs (Intel Xeon)."]}}